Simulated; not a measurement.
{"formula": "KLiPaCl6", "space_group": "P-31c", "property": "refractive index and optical absorption", "method": {"name": "r²SCAN+rVV10 by independent particles, moved to HSE06's gap, without excitons, local fields, phonons or spin–orbit coupling", "program": "dft", "known_error": "We have no test on magnets, and in our tests on 54 other crystals with direct gaps over 1.2 eV, it missed the refractive index measured below the gap by 3% on average."}, "notes": ["Spin–orbit coupling, which is left out, splits a partly filled f shell, and may change the gap and this spectrum markedly.", "The onsets share the error of HSE06's gap. We have no test on such magnets, and in our tests on four magnetic dioxides of actinides HSE06 missed the measured gap by 0.3 eV on average.", "Coordinates of k are in the reciprocal axes of the conventional cell.", "The remaining notes are on the crystal's structure and ground state.", "Few compounds of Pa have been made, so a missing competing phase is likelier than usual.", "A partly filled 5f shell has several states in r²SCAN, and a calculation can end in one that is up to 0.1 eV per atom above the lowest, with another gap and another ranking of the magnetic orders.", "r²SCAN puts the filled 5f levels of protactinium too high and the empty ones too low, so the real gap may be much wider than r²SCAN's, as it was by 1.5 to 2 eV in our tests of three dioxides.", "With spin–orbit coupling a gap in r²SCAN+rVV10 is usually too narrow, so it needn't be nearer the real one than the gap without.", "r²SCAN+rVV10 can choose the wrong magnetic order, or give one to a crystal that really has none."], "caution": "Some of these results are doubtful; see the notes after them.", "values": {"refractive_index_at_long_wavelengths": 1.64, "electronic_permittivity": 2.69, "refractive_index_at_589_nm": 1.66, "refractive_index_at_589_nm_by_polarisation": {"across c": 1.67, "along c": 1.65}, "birefringence_at_long_wavelengths": 0.016, "birefringence_at_589_nm": 0.018, "abbe_number": 47, "onset_of_direct_absorption_at_1_per_μm_eV": 4.86, "onset_above_band_gap_eV": 1.39, "onset_of_direct_absorption_at_10_per_μm_eV": 5.02, "direct_absorption_at_589_nm_per_μm": 0, "efficiency_of_an_ideal_solar_cell_0.5_μm_thick_by_direct_absorption_percent": 0.2}, "structure": {"cell": {"a": 6.745, "c": 13.331}, "sites": [["K", "2b", 0, 0, 0], ["Li", "2c", "1/3", "2/3", 0.25], ["Pa", "2d", "2/3", "1/3", 0.25], ["Cl", "12i", 0.0083, 0.3702, 0.1378]], "relaxed_in": "r²SCAN+rVV10", "starting_structure": "a calculated one from the Alexandria database"}, "ground_state": {"method": "r²SCAN+rVV10", "program": "dft", "energy_above_hull_meV_per_atom": 10, "magnetic_order": "ferromagnetic", "kind_of_order_is_decided_in_this_method": false}, "notes_on_the_results": {"notes": ["Every transition is moved up by 2.12 eV, which makes the least direct gap 3.47 eV, as in HSE06. That is also its band gap.", "The transition across r²SCAN+rVV10's least direct gap, at a point near k = (0.5, −0.22, 0.08), is forbidden or nearly so: its Kane energy 2|p|²/m is under 0.01 eV. No transition at that point up to 3.0 eV higher has a mean Kane energy of 1 eV.", "Direct absorption that is under 1 per μm, but can still matter in a thick piece, begins at the least direct gap of 3.47 eV.", "The polarisations' onsets lie close together: their spread, from where one reaches 1 per μm to where all do, is 0.06 eV.", "Up to 10 eV, the mean ε₂, smoothed by 0.1 eV, has peaks of 0.43 at 5.1 eV, 2.2 at 7.1 eV and 4.0 at 8.7 eV.", "The shift exceeds the gap that it corrects, so the strength of the absorption near the edge is uncertain. Where that absorption is strong, the index is uncertain too, even at long wavelengths. In a magnet one shift for all transitions is crude, and those within an ion's own shell, which colour many such crystals, are missing. With Pa, spin–orbit coupling could lower the edge by anything from almost nothing to about 1.2 eV, and no value from this spectrum is corrected for that. If p, d or f levels of Pa form a band edge, spin–orbit coupling mixes them, which can brighten a weak or forbidden transition, though not one that parity forbids. r²SCAN+rVV10 misplaces the f levels of Pa, so the transitions from or to them are unreliable.", "The remaining notes are on the crystal's structure and ground state.", "The ground state's moments on protactinium are the spins alone, without the orbital moments that spin–orbit coupling brings. The real moments on protactinium, and their order, may be quite different, or they may vanish.", "The magnetic order is undecided, since the lowest states are too close to rank with confidence."]}, "run_times": {"this_property": ["HSE06 single point with band energies (18 atoms, 18 k-points, bands at 3 k-points, spin-polarised): 3.5 min on 16 vCPUs (Intel Xeon).", "HSE06 single point with band energies (18 atoms, 18 k-points, bands at 3 k-points, spin-polarised): 2.2 min on 32 vCPUs (Intel Xeon).", "PBEsol+U single point, 2 runs (18 atoms, 12 k-points, spin-polarised): 14 to 15 s each on 4 vCPUs (Intel Xeon).", "PBEsol+U search for the lowest filling of the orbitals (18 atoms, 12 k-points, spin-polarised, light settings): 43 s on 4 vCPUs (Intel Xeon).", "r²SCAN+rVV10 single point with independent-particle optics, 2 runs (18 atoms, 75 k-points, spin-polarised): 32 s (1 k-point for the optics, 53 empty bands) and 7.4 min (117 empty bands, k·p interpolation between the k-points) on 16 vCPUs (Intel Xeon).", "Together these used 4.3 vCPU-hours."]}}